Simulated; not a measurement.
{"formula": "Si", "space_group": "C2/m", "property": "orbital make-up of the electronic states", "method": {"name": "r²SCAN, with Löwdin's projections of the states", "program": "our DFT code", "known_error": "In our tests on 61 crystals, our DFT code and VASP agreed within 0.05 eV on a centre and 1 point on a share nine times in ten, but another choice of orbitals often changes a share by 10 to 60% of itself, and typically moves a centre by 0.1 eV, or by 0.3 for an early metal's d and 0.7 for a metal's p."}, "notes": ["Our DFT code projects the states on free atoms' orbitals, made orthogonal by Löwdin's method, and our own script averages over energy, so counts and shares are approximate.", "A shell's centre is the mean energy of the middle 80% of its filled states, over all its element's atoms, and its marks are the means around their 10% and 90% points. Its count includes its share of the bonds, so a formally empty shell has one too.", "Energies are from the valence-band top, and states are counted down to −17 eV. A shell may have gaps between its marks, so its centre is a mean and needn't be a level. Weight in a distant band can pull a mark far out, and the centre too.", "The shares of the highest filled and the lowest empty state are means over any states that are degenerate with them. Those within 0.3 eV can differ, since a flatter band nearby can outweigh that state."], "caution": "Some of these results are doubtful; see the notes after them.", "structure": {"cell": {"a": 13.846, "b": 3.847, "c": 6.338, "beta": 96.8}, "sites": [["Si", "4i", 0.0556, 0, 0.3743], ["Si", "4i", 0.2128, 0, 0.5575], ["Si", "4i", 0.273, 0, 0.9146], ["Si", "4i", 0.441, 0, 0.8465]], "relaxed_in": "r²SCAN", "starting_structure": "a calculated one from the Alexandria database"}, "values": {"filled_shells": {"Si 3p": {"electrons_per_atom": 2.8, "centre_eV": -3.85, "lower_mark_eV": -8.8, "upper_mark_eV": -1.5}}, "shares_within_0.3_eV_of_the_valence_band_top_percent": {"Si 3p": 95, "the rest": 5}, "shares_within_0.3_eV_of_the_conduction_band_bottom_percent": {"Si 3p": 60, "the rest": 40}, "shares_of_the_highest_filled_state_percent": {"Si 3p": 97, "the rest": 3}, "shares_of_the_lowest_empty_state_percent": {"Si 3p": 63, "the rest": 37}}, "ground_state": {"method": "r²SCAN", "program": "our DFT code", "energy_above_hull_meV_per_atom": 82, "magnetic_order": "none"}, "notes_on_the_results": {"notes": ["The rest of the states lies in shells that aren't named, such as most elements' outer s, or in no orbital, as between the atoms. At the conduction-band bottom it is so large that the named shells are a poor description.", "The remaining notes are on the crystal's structure and ground state.", "Another structure of this formula, a measured one (COD 4104917) in space group Fd-3m, lies 82 meV per atom below the crystal.", "In r²SCAN, a gap as narrow as this crystal's is often half the real one, or less."]}, "run_times": {"this_property": ["Our DFT code, r²SCAN single point with density of states (8 atoms, 320 k-points, 2,025-point k-mesh for the density of states): 16 s on 16 vCPUs (AMD EPYC)."]}}